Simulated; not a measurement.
{"formula": "TiTa4W", "space_group": "C2/m", "property": "orbital make-up of the electronic states", "method": {"name": "r²SCAN, with Löwdin's projections of the states", "program": "our DFT code", "known_error": "In our tests on 61 crystals, our DFT code and VASP agreed within 0.05 eV on a centre and 1 point on a share nine times in ten, but another choice of orbitals often changes a share by 10 to 60% of itself, and typically moves a centre by 0.1 eV, or by 0.3 for an early metal's d and 0.7 for a metal's p."}, "notes": ["Our DFT code projects the states on free atoms' orbitals, made orthogonal by Löwdin's method, and our own script averages over energy, so counts and shares are approximate.", "A shell's centre is the mean energy of the middle 80% of its filled states, over all its element's atoms, and its marks are the means around their 10% and 90% points. Its count includes its share of the bonds, so a formally empty shell has one too.", "Energies are from the Fermi level, and states are counted down to −17 eV. A shell may have gaps between its marks, so its centre is a mean and needn't be a level. Weight in a distant band can pull a mark far out, and the centre too.", "Densities of states are of both spins, and are converged to about 5%, except beside narrow peaks and in dips. Those at the Fermi level are averaged over about 0.1 eV, so beside a steep edge they take in its tail.", "The rest of the states lies in shells that aren't named, such as most elements' outer s, or in no orbital, as between the atoms. Most metals' empty p shells aren't projected on, so their neighbours' counts and shares take in part of that weight.", "These states are calculated without spin–orbit coupling, which would split Ta 5d and W 5d."], "values": {"filled_shells": {"Ti 3d": {"electrons_per_atom": 2.8, "centre_eV": -1.34, "lower_mark_eV": -3.5, "upper_mark_eV": -0.2}, "Ta 5d": {"electrons_per_atom": 4.1, "centre_eV": -1.84, "lower_mark_eV": -3.8, "upper_mark_eV": -0.4}, "W 5d": {"electrons_per_atom": 5.1, "centre_eV": -1.91, "lower_mark_eV": -3.8, "upper_mark_eV": -0.6}}, "states_at_the_fermi_level_per_eV_per_atom": 1.13, "mean_states_per_eV_per_atom_in_ranges_from_the_fermi_level": {"−1.5 to 0 eV": 1.39, "−0.3 to 0 eV": 1.2, "0 to 0.3 eV": 1.05, "0 to 1.5 eV": 0.62}, "shares_at_the_fermi_level_percent": {"Ta 5d": 56, "Ti 3d": 20, "W 5d": 8, "the rest": 15}, "states_at_the_fermi_level_per_eV_per_atom_of_its_element": {"Ti 3d": 1.36, "Ta 5d": 0.96, "W 5d": 0.55}}, "structure": {"cell": {"a": 9.79, "b": 4.619, "c": 5.661, "beta": 125.08}, "sites": [["Ti", "2a", 0, 0, 0], ["Ta", "4i", 0.3231, 0, 0.6656], ["Ta", "4i", 0.3403, 0, 0.1798], ["W", "2c", 0, 0, 0.5]], "relaxed_in": "r²SCAN", "starting_structure": "a calculated one from the Alexandria database"}, "ground_state": {"method": "r²SCAN", "program": "our DFT code", "energy_above_hull_meV_per_atom": 42, "magnetic_order": "none"}, "notes_on_the_results": {"notes": ["Within 1.5 eV of the Fermi level the density of states, per eV and atom and averaged over about 0.1 eV, is highest (1.53) at −0.80 eV. It stays above half of that from −1.88 to +0.58 eV, which reaches beyond those 1.5 eV. Within 1.5 eV of the Fermi level it is lowest (0.29) at +1.30 eV."]}, "run_times": {"this_property": ["Our DFT code, r²SCAN single point with density of states (6 atoms, 10×10×10 k-mesh, 18×18×18 k-mesh for the density of states): 43 s on 16 vCPUs (AMD EPYC)."]}}